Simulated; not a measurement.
{"what": "the O 1s, In 3d and Ga 2p XPS lines at a defect", "defect": "a vacancy of O", "passivant": "2 H", "place": "2.9 Å into the amorphous In₃GaZn₂O₈ from interface 1, amorphous In₃GaZn₂O₈ under amorphous HfO₂", "stack": "amorphous HfO₂ on amorphous In₃GaZn₂O₈", "series": ["XPS lines: 2 H at the O vacancy of amorphous In₃GaZn₂O₈ in a stack of amorphous HfO₂ on amorphous In₃GaZn₂O₈, by its depth at interface 1, amorphous In₃GaZn₂O₈ under amorphous HfO₂"], "model": "The clean cell has 260 atoms and is 11.0 × 11.0 Å in the plane. It repeats 14 Å of amorphous In₃GaZn₂O₈ and 12 Å of amorphous HfO₂, with no vacuum. The periodic stack has 14 Å of amorphous In₃GaZn₂O₈ and 12 Å of amorphous HfO₂, with two abrupt interfaces and no hydrogen. Both glasses were melted and quenched together, with walls to keep their cations from mixing, on the learned potential NEP89, and then annealed on the learned potential PET-MAD, while a restraint kept the layers from polarising along the normal. This one was chosen from 8 that r²SCAN relaxed, by their energies, gaps, built-in fields and odd coordinations. It was quenched as InGaZnO₄, and In then replaced half of the Ga, evenly in depth and on the sites with more neighbours. r²SCAN aged it by keeping whichever of 812 local disturbances lowered it, and relaxed its atoms and its period at a fixed area. The glass rearranged on that replacement, with atoms moving by up to 2.3 Å, so a site may have other neighbours than in the InGaZnO₄ stack. The disorder of so small a cell leaves a built-in field of about 0.4 V/nm in the amorphous In₃GaZn₂O₈, in r²SCAN. It is one model of many possible local structures.", "method": "XPS binding energies by ΔSCF in VASP 6.6.1, with plane waves to 420 eV and PAW potentials, in the screened hybrid HSE06, the meta-GGA r²SCAN and the GGA PBEsol, each self-consistent. A binding energy is the total energy with one core electron taken from one atom, less the ground state's, with the atoms held. The valence electrons relax about the hole. The hole is spherical and has no spin, and the other core electrons are frozen, so there are no multiplets, spin–orbit splittings, satellites or widths. The structures were relaxed beforehand in our DFT code's HSE06. The runs have the one k-point (¼, ¼, ¼). The electron leaves the cell, and the hole's periodic images are removed by this study's own solution of Komsa and Pasquarello's model, with the layers' calculated optical permittivities. That leaves a lone hole at its nearest interface, with the thick layer on each side going on for ever, and with any layer of under 8.5 Å between them as it is. No layer has free carriers. The defect has the lowest form that a search found near its site, from starts that were built by rule or proposed by learned potentials. It's named as it was built, and its bonds show what it became. Only a few of the added and near atoms have a hole. Most near ones were picked for a bond to an added atom or for the largest change of their potential in our DFT code, so they aren't typical. Each charge has the spin that a search for lower electronic states found in our DFT code, and keeps it with the hole. Of the charges that stayed at the defect, those given are up to three that HSE06 has lowest as the Fermi level crosses the upper half of the gap of amorphous In₃GaZn₂O₈, with the one at its top, and the neutral one of a bare O vacancy. None under −4 was tried, and those over +4 only for some impurities and added protons. The defect's own images are removed by that model too, with static permittivities, and its cell is lined up with the clean stack at the far atoms. The PAW files are Ga_d, H, Hf_sv_GW, In_d, O and Zn. VASP's warning from BRMIX comes once, as a charged cell's run starts from neutral atoms' densities, and is harmless there. Where mixing didn't settle, a run went on by direct minimisation, and any error from FEXCP is that first try's.", "known_errors": "Against measurements, this study's HSE06 values (r²SCAN's at metals) were off on average by 0.32 eV (28.4%) in 55 shifts of atoms at interfaces or defects (with the right sign in 50 of the 51 of 0.3 eV or more), 0.33 eV (12.1%) in 16 shifts between layers (with the right sign in 16 of the 16 of 0.3 eV or more) and 0.42 eV (42% of a typical shift of 1 eV) in 38 lines counted from another element's or from a metal's Fermi level. Our marks are 25% with nine right signs in ten for each of the first two groups, and 0.5 eV for the third. By those, the first misses. Without GeO₂'s values, whose miss led us to change Ge's PAW file, the first group was 0.29 eV (26.6%) off, and the first misses. 49 more measured values have no calculated one. A measured peak's assignment to a bonding is itself often inferred, and some were measured on another shell, as Ga's and Ge's 3d. Of the shifts in the first two groups, O's 12 were 0.50 eV (32.1%) off; In's 2 were 0.20 eV (41%) off, too small; Ga's 6 were 0.39 eV (55%) off, too small. As a test of the frozen core, HSE06's shifts between gas molecules were set against all-electron ΔSCF in PySCF: O 1s was, on average over 15 shifts, 0.02 eV (1%) off; In 3d was, in one shift, within 0.01 eV (1%); Ga 2p was, on average over 2 shifts, 0.08 eV (5%) too large. In r²SCAN, a cell of twice the area moved six shifts in three clean stacks by up to 0.04 eV (4% of a shift of 1 eV), and a 4 × 4 mesh of k-points by up to 0.01. A shift between two layers includes this model's interface dipole. Its error can only be judged from the band offsets, which have the functional's own error too. Over this study's defects the size checks average 0.02, 0.03 and 0.07 eV at charges 0, ±1 and ±2 (about 9, 3 and 6% of the initial-state changes), though far-reaching forms have none. At ±3 and ±4, where few have one, the correction for the defect's images averages 0.4 eV (25%). No higher charge has one, so those are the least sure. ", "notes": ["With the defect in charge +4, the passivant has left the vacancy's neighbours, and bonds only to O251 and O85; 8 bonds beyond the defect's own atoms have formed or broken, so the changes include a rearrangement of the stack.", "A hole and its periodic images can pull an empty level under the filled ones, and the lowest state then has electrons in that level, which sudden photoemission need not put there. Where that happened or was likely, or the run didn't settle, the value is instead that of the state which direct minimisation reaches from the ground state's orbitals, with no empty bands, of which VASP warns. That is so in PBEsol for In21 in charge +4."], "conventions": "A shift is positive where the binding energy is higher, and counts from a layer's mean line in the clean stack: O 1s, In 3d and Ga 2p from that of the amorphous In₃GaZn₂O₈ and O 1s from that of the amorphous HfO₂. A mean line is that of the layer's regular inner atoms, with their mean initial state and the mean screening of up to three of them. A shift's initial-state part is that of the core's Kohn–Sham level in the ground state, and its final-state part is the rest, which comes from how the hole is screened. Where both layers have an element, each atom's shift counts from the layer in which it lies. No shift between the two layers is given, since this model's interface dipole is probably far from a real stack's. Each binding energy is calculated as a difference from the same line in a gas, and put on an absolute scale by the measured O 1s at 539.9 eV in H₂O (as given in Huang, J. Chem. Theory Comput., 20, 7990, 2024). A shift uses no measured value. The valence edge of amorphous In₃GaZn₂O₈ is its bulk's, at the layer's middle in the clean stack, in each functional's own bands, and a crystal's includes spin–orbit coupling. Its distance from this cell's last filled level is our DFT code's, with r²SCAN's for PBEsol. A measurement from the Fermi level is higher by that level's height over the edge. An IAO charge is an atom's charge in our DFT code's intrinsic atomic orbitals, in HSE06, without the hole. Atoms keep their numbers in the clean stack. A depth counts from the plane that divides two layers, which an interface's own atoms can lie on either side of. Interface 1 is amorphous In₃GaZn₂O₈ under amorphous HfO₂. Interface 2 is amorphous In₃GaZn₂O₈ over amorphous HfO₂. Added atoms follow the last. A change is an atom's binding energy with the defect, less its own in the clean stack. Places in Å count from the defect's centre, with z across the layers.", "mean_lines_of_the_clean_stack": [{"line": "In 3d", "layer": "amorphous In₃GaZn₂O₈", "inner_atoms": 18, "of_which_a_hole_counts_in_the_mean": 3, "shift_eV": "the zero", "In 3d binding energy from the valence edge of amorphous In₃GaZn₂O₈, less that of gaseous InCl₃ from the vacuum, eV": {"HSE06": -11.03, "r²SCAN": -10.23, "PBEsol": -9.99}, "standard_deviation_of_their_initial_state_shifts_in_PBEsol_eV": 0.2, "slope_of_the_layer's_initial_state_shifts_along_z_in_PBEsol_eV_per_nm": -0.44, "part of the line that is screening by the other layers, in the continuum model, eV": 0.0}, {"line": "Ga 2p", "layer": "amorphous In₃GaZn₂O₈", "inner_atoms": 6, "of_which_a_hole_counts_in_the_mean": 3, "shift_eV": "the zero", "Ga 2p binding energy from the valence edge of amorphous In₃GaZn₂O₈, less that of gaseous GaCl₃ from the vacuum, eV": {"HSE06": -11.26, "r²SCAN": -10.46, "PBEsol": -10.18}, "standard_deviation_of_their_initial_state_shifts_in_PBEsol_eV": 0.1, "slope_of_the_layer's_initial_state_shifts_along_z_in_PBEsol_eV_per_nm": -0.44, "part of the line that is screening by the other layers, in the continuum model, eV": 0.0}, {"line": "O 1s", "layer": "amorphous In₃GaZn₂O₈", "inner_atoms": 45, "of_which_a_hole_counts_in_the_mean": 3, "shift_eV": "the zero", "O 1s binding energy from the valence edge of amorphous In₃GaZn₂O₈, eV": {"HSE06": 527.84, "r²SCAN": 528.68, "PBEsol": 529.04}, "standard_deviation_of_their_initial_state_shifts_in_PBEsol_eV": 0.3, "slope_of_the_layer's_initial_state_shifts_along_z_in_PBEsol_eV_per_nm": -0.44, "part of the line that is screening by the other layers, in the continuum model, eV": 0.0}, {"line": "O 1s", "layer": "amorphous HfO₂", "inner_atoms": 43, "of_which_a_hole_counts_in_the_mean": 3, "shift_eV": "the zero", "standard_deviation_of_their_initial_state_shifts_in_PBEsol_eV": 0.28, "slope_of_the_layer's_initial_state_shifts_along_z_in_PBEsol_eV_per_nm": 0.06, "part of the line that is screening by the other layers, in the continuum model, eV": 0.0}], "the_same_atoms_in_the_clean_stack": [{"atom": "O251", "place": "3.1 Å into the amorphous In₃GaZn₂O₈ from interface 1", "bonds_angstrom": {"Ga19": 1.86, "In26": 2.056, "In29": 2.187}, "bond_angles_degrees": [99, 100, 136], "iao_charge": -0.82, "O 1s shift, eV": {"HSE06": -0.19, "r²SCAN": -0.17, "PBEsol": -0.18}, "parts_of_PBEsol's_shift_eV": {"initial_state": -0.13, "final_state": -0.05}}, {"atom": "In21", "place": "1.2 Å into the amorphous In₃GaZn₂O₈ from interface 1", "bonds_angstrom": {"O85": 2.016, "O227": 2.093, "O82": 2.146, "O213": 2.179, "O237": 2.191}, "iao_charge": 1.2, "In 3d shift, eV": {"HSE06": 0.02, "r²SCAN": 0.02, "PBEsol": 0.05}, "parts_of_PBEsol's_shift_eV": {"initial_state": 0.03, "final_state": 0.02}}, {"atom": "In26", "place": "3.3 Å into the amorphous In₃GaZn₂O₈ from interface 1", "bonds_angstrom": {"O95": 2.056, "O251": 2.056, "O105": 2.179, "O191": 2.252, "O227": 2.269, "O211": 2.364}, "iao_charge": 1.19, "In 3d shift, eV": {"HSE06": 0.05, "r²SCAN": 0.07, "PBEsol": 0.05}, "parts_of_PBEsol's_shift_eV": {"initial_state": 0.02, "final_state": 0.03}}, {"atom": "Ga12", "place": "3.5 Å into the amorphous In₃GaZn₂O₈ from interface 1", "bonds_angstrom": {"O212": 1.88, "O95": 1.939, "O227": 1.949, "O196": 1.953, "O112": 1.958}, "iao_charge": 1.05, "Ga 2p shift, eV": {"HSE06": 0.2, "r²SCAN": 0.19, "PBEsol": 0.18}, "parts_of_PBEsol's_shift_eV": {"initial_state": 0.15, "final_state": 0.03}}], "with_the_defect": [{"charge": "+4", "net_spin_moment_mu_B": 0, "Fermi levels at which our DFT code's HSE06 has it lowest of the charges that stayed at the defect, in eV over the valence edge of amorphous In₃GaZn₂O₈ where that layer comes nearest, in a gap of 2.26 eV": [0.0, 1.96], "place": "2.1 Å into the amorphous In₃GaZn₂O₈ from interface 1", "new_bonds_angstrom": {"Ga12–O218": 2.05, "In21–O109": 2.09, "In26–O112": 2.32, "In29–O209": 2.32, "Zn47–O123": 2.24, "O85–H262": 0.99, "O251–H261": 1.0}, "broken_bonds_angstrom": {"In9–O218": 3.62, "In26–O191": 2.56, "In34–O95": 3.42, "Zn42–O112": 3.56, "Zn47–O188": 3.13, "O109–Hf147": 3.41, "Hf170–O229": 2.88}, "atoms_with_a_hole": [{"atom": "O251", "which": "bonded to the added H", "place": "3.0 Å into the amorphous In₃GaZn₂O₈ from interface 1", "bonds_angstrom": {"H261": 0.999, "Ga19": 2.022, "In26": 2.184, "In29": 2.442}, "iao_charge": -0.74, "O 1s shift, eV": {"HSE06": 2.53, "r²SCAN": 2.47, "PBEsol": 2.17}, "parts_of_PBEsol's_shift_eV": {"initial_state": 1.75, "final_state": 0.42}, "change_eV": {"HSE06": 2.72, "r²SCAN": 2.64, "PBEsol": 2.36}, "parts_of_PBEsol's_change_eV": {"initial_state": 1.88, "final_state": 0.48}}, {"atom": "In21", "which": "2.4 Å from the defect's centre", "place": "0.5 Å into the amorphous In₃GaZn₂O₈ from interface 1", "bonds_angstrom": {"O109": 2.086, "O237": 2.103, "O213": 2.18, "O82": 2.223, "O85": 2.254}, "iao_charge": 1.17, "In 3d shift, eV": {"HSE06": 1.45, "r²SCAN": 1.37, "PBEsol": 1.25}, "parts_of_PBEsol's_shift_eV": {"initial_state": 1.29, "final_state": -0.04}, "change_eV": {"HSE06": 1.43, "r²SCAN": 1.35, "PBEsol": 1.21}, "parts_of_PBEsol's_change_eV": {"initial_state": 1.25, "final_state": -0.04}}, {"atom": "In26", "which": "2.2 Å from the defect's centre", "place": "3.8 Å into the amorphous In₃GaZn₂O₈ from interface 1", "bonds_angstrom": {"O95": 2.05, "O105": 2.065, "O251": 2.184, "O211": 2.248, "O112": 2.319}, "iao_charge": 1.25, "In 3d shift, eV": {"HSE06": 1.43, "r²SCAN": 1.35, "PBEsol": 1.2}, "parts_of_PBEsol's_shift_eV": {"initial_state": 1.22, "final_state": -0.02}, "change_eV": {"HSE06": 1.38, "r²SCAN": 1.28, "PBEsol": 1.15}, "parts_of_PBEsol's_change_eV": {"initial_state": 1.19, "final_state": -0.04}}, {"atom": "Ga12", "which": "3.1 Å from the defect's centre", "place": "3.5 Å into the amorphous In₃GaZn₂O₈ from interface 1", "bonds_angstrom": {"O212": 1.882, "O196": 1.904, "O112": 1.931, "O95": 1.949, "O218": 2.048}, "iao_charge": 1.06, "Ga 2p shift, eV": {"HSE06": 0.96, "r²SCAN": 0.89, "PBEsol": 0.81}, "parts_of_PBEsol's_shift_eV": {"initial_state": 0.79, "final_state": 0.02}, "change_eV": {"HSE06": 0.76, "r²SCAN": 0.7, "PBEsol": 0.62}, "parts_of_PBEsol's_change_eV": {"initial_state": 0.64, "final_state": -0.02}}], "near_atoms_angstrom": {"H262": [-0.07, -0.97, 1.09], "H261": [-0.91, 1.34, -0.25], "O85": [-0.26, -0.35, 1.84], "O251": [-1.54, 0.95, -0.93], "O95": [0.19, -2.11, -0.4], "In26": [-1.05, -1.06, -1.64], "In21": [1.43, 1.13, 1.6], "O213": [-0.15, 2.4, 0.79], "O112": [1.09, -0.71, -2.45], "Zn41": [-2.28, -0.06, 1.79], "O191": [-2.62, -1.37, 0.37], "O237": [2.52, -0.66, 1.52], "O82": [2.68, 1.52, -0.19], "Ga12": [1.9, -2.07, -1.34], "Ga20": [2.26, 0.83, -2.01], "In33": [0.41, 3.55, -0.82], "O76": [-3.04, 1.71, 1.35], "O218": [3.41, -0.7, -1.52], "Zn57": [0.09, -1.36, 3.55], "Zn51": [-0.07, -3.75, 0.78], "Ga19": [-3.18, 2.08, -0.58]}, "PBEsol's initial-state changes of the near atoms' lines, with no hole, eV": {"O85 1s": 2.26, "O251 1s": 1.88, "O95 1s": 0.75, "In26 3d": 1.19, "In21 3d": 1.25, "O213 1s": 1.03, "O112 1s": 0.8, "Zn41 2p": 0.95, "O191 1s": 0.51, "O237 1s": 0.78, "O82 1s": 1.0, "Ga12 2p": 0.64, "Ga20 2p": 0.81, "In33 3d": 0.82, "O76 1s": 0.76, "O218 1s": 1.44, "Zn57 2p": 0.89, "Zn51 2p": 0.47, "Ga19 2p": 1.14}}, {"charge": "+2", "net_spin_moment_mu_B": 0, "Fermi levels at which our DFT code's HSE06 has it lowest of the charges that stayed at the defect, in eV over the valence edge of amorphous In₃GaZn₂O₈ where that layer comes nearest, in a gap of 2.26 eV": [1.97, 2.26], "place": "1.3 Å into the amorphous In₃GaZn₂O₈ from interface 1", "new_bonds_angstrom": {"In21–H261": 1.83, "In26–H261": 2.13, "Zn60–O213": 2.2, "O109–H262": 0.98}, "broken_bonds_angstrom": {"Zn42–O112": 2.48, "Zn60–O109": 2.4}, "atoms_with_a_hole": [{"atom": "O251", "which": "3.4 Å from the defect's centre", "place": "3.1 Å into the amorphous In₃GaZn₂O₈ from interface 1", "bonds_angstrom": {"Ga19": 1.869, "In26": 2.069, "In29": 2.217}, "bond_angles_degrees": [99, 101, 130], "iao_charge": -0.82, "O 1s shift, eV": {"HSE06": 0.22, "r²SCAN": 0.22, "PBEsol": 0.16}, "parts_of_PBEsol's_shift_eV": {"initial_state": 0.31, "final_state": -0.15}, "change_eV": {"HSE06": 0.41, "r²SCAN": 0.38, "PBEsol": 0.35}, "parts_of_PBEsol's_change_eV": {"initial_state": 0.44, "final_state": -0.09}}, {"atom": "In21", "which": "bonded to the added H", "place": "1.3 Å into the amorphous In₃GaZn₂O₈ from interface 1", "bonds_angstrom": {"H261": 1.833, "O85": 2.016, "O237": 2.188, "O213": 2.189, "O82": 2.191}, "iao_charge": 1.1, "In 3d shift, eV": {"HSE06": 0.5, "r²SCAN": 0.47, "PBEsol": 0.44}, "parts_of_PBEsol's_shift_eV": {"initial_state": 0.57, "final_state": -0.13}, "change_eV": {"HSE06": 0.47, "r²SCAN": 0.45, "PBEsol": 0.39}, "parts_of_PBEsol's_change_eV": {"initial_state": 0.54, "final_state": -0.15}}, {"atom": "In26", "which": "bonded to the added H", "place": "3.3 Å into the amorphous In₃GaZn₂O₈ from interface 1", "bonds_angstrom": {"O95": 2.051, "O251": 2.069, "O105": 2.129, "H261": 2.13, "O191": 2.221, "O211": 2.323}, "iao_charge": 1.16, "In 3d shift, eV": {"HSE06": 0.54, "r²SCAN": 0.52, "PBEsol": 0.48}, "parts_of_PBEsol's_shift_eV": {"initial_state": 0.54, "final_state": -0.06}, "change_eV": {"HSE06": 0.49, "r²SCAN": 0.46, "PBEsol": 0.43}, "parts_of_PBEsol's_change_eV": {"initial_state": 0.51, "final_state": -0.08}}, {"atom": "Ga12", "which": "3.8 Å from the defect's centre", "place": "3.6 Å into the amorphous In₃GaZn₂O₈ from interface 1", "bonds_angstrom": {"O212": 1.847, "O112": 1.858, "O95": 1.867, "O196": 1.868}, "iao_charge": 1.05, "Ga 2p shift, eV": {"HSE06": 0.87, "r²SCAN": 0.84, "PBEsol": 0.77}, "parts_of_PBEsol's_shift_eV": {"initial_state": 0.85, "final_state": -0.08}, "change_eV": {"HSE06": 0.67, "r²SCAN": 0.65, "PBEsol": 0.59}, "parts_of_PBEsol's_change_eV": {"initial_state": 0.7, "final_state": -0.11}}], "near_atoms_angstrom": {"In21": [-0.5, -0.02, -0.03], "O82": [1.25, 0.83, -1.03], "O237": [1.09, -1.33, 0.72], "H261": [-0.67, -1.07, -1.52], "O85": [-1.83, -0.97, 1.15], "Ga20": [1.13, 0.13, -2.86], "Zn60": [-0.03, 3.11, 1.35], "O251": [-2.86, 0.31, -1.83], "O197": [-0.46, 1.18, -3.29], "O109": [1.74, 2.01, 2.54], "In26": [-2.63, -1.73, -2.04], "Ga12": [0.28, -3.03, -2.31], "O72": [-1.53, 2.69, 2.39], "O112": [0.65, -1.66, -3.51], "H262": [1.04, 2.19, 3.21], "O95": [-1.47, -3.41, -1.8], "O190": [1.26, -0.54, 4.41], "Hf171": [2.93, 0.81, 3.81], "O255": [-0.02, 1.92, 4.63], "O242": [0.82, 4.56, 2.59], "O214": [2.78, 1.84, 5.51]}, "PBEsol's initial-state changes of the near atoms' lines, with no hole, eV": {"In21 3d": 0.54, "O82 1s": 0.61, "O237 1s": 0.36, "O85 1s": 0.2, "Ga20 2p": 0.53, "Zn60 2p": 0.48, "O251 1s": 0.44, "O197 1s": 0.36, "O109 1s": 1.12, "In26 3d": 0.51, "Ga12 2p": 0.7, "O72 1s": 0.27, "O112 1s": 0.84, "O95 1s": 0.57, "O190 1s": 0.25, "Hf171 4f": 0.33, "O255 1s": 0.34, "O242 1s": 0.39, "O214 1s": 0.29}}], "agreement_of_the_functionals_on_the_changes": {"margin": 0.1, "all methods": {"on_each_atom's_sign": {"agree": 8, "disagree": 0}, "on_each_pair's_order": {"agree": 23, "disagree": 0, "too_close_to_tell": 5}}, "r²SCAN against HSE06": {"on_each_atom's_sign": {"agree": 8, "disagree": 0}, "on_each_pair's_order": {"agree": 23, "disagree": 0, "too_close_to_tell": 5}, "mean_difference": -0.0525, "mean_absolute_difference_as_percent_of_the_mean_size": 5.0, "mean_absolute_difference_in_changes_between_atoms_as_percent_of_their_mean_size": 4.4}, "PBEsol against HSE06": {"on_each_atom's_sign": {"agree": 8, "disagree": 0}, "on_each_pair's_order": {"agree": 23, "disagree": 0, "too_close_to_tell": 5}, "mean_difference": -0.154, "mean_absolute_difference_as_percent_of_the_mean_size": 14.8, "mean_absolute_difference_in_changes_between_atoms_as_percent_of_their_mean_size": 14.5}}, "median minutes for one hole on 32 CPUs, with each functional starting from the last one's orbitals": {"PBEsol": 9.0, "r²SCAN": 8.7, "HSE06": 92.3}, "run_times": ["single points of the ground state in VASP, in PBEsol, then r²SCAN, then HSE06, 3 runs (260 to 261 atoms): 8,684 to 9,295 s each on 32 vCPUs (AMD EPYC).", "single points with a core hole in VASP, in PBEsol, then r²SCAN, then HSE06, 24 runs (260 to 261 atoms): 4,040 to 14,204 s each on 32 vCPUs (AMD EPYC, Intel Xeon).", "single points with a core hole and no empty bands in VASP, from PBEsol's ground state, in PBEsol (261 atoms): 747 s on 32 vCPUs (AMD EPYC)."]}